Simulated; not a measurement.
{"formula": "Ba12Sr3In", "space_group": "P4/mmm", "property": "relaxed structure and formation energy", "method": {"name": "r²SCAN", "program": "dft", "known_error": "On alloys and other crystals with few anions or none in our tests, it missed measured formation enthalpies by 0.05 eV per atom and volumes by 1.5% on average. Its competing phases and elements may have used any of our builds. Put on one zero, their energies agreed within 0.13 meV per atom in nine of ten, but about one magnetic run in fifty ended in another state."}, "notes": ["A learned potential took the relaxation's first steps, and DFT finished it. No distortion of lower symmetry was looked for, except any that an order of spins or orbitals brings, so the crystal may be unstable against one.", "The hull is built from a list of measured and predicted phases of these elements, in the same method. Most of those were relaxed by a learned potential and then loosely by DFT, which in a few left the potential's cell as it was.", "The states at the Fermi level are averaged over about 0.1 eV.", "A label such as Ba1 counts that element's sites, in the structure's order.", "The formation energy is relative to bcc Ba, fcc Sr (ferromagnetic in r²SCAN, unlike the real metal; the moments lower that metal by about 8 meV per Sr atom) and tetragonal In.", "Our list of phases has no other structure of this formula, so none was compared."], "caution": "Some of these results are doubtful; see the notes after them.", "values": {"formation_energy_eV_per_atom": -0.062, "energy_above_hull_meV_per_atom": 42, "cohesive_energy_eV_per_atom": 2.08, "band_gap_eV": 0.0, "states_at_fermi_level_per_eV_per_atom": 0.54, "unenhanced_sommerfeld_coefficient_mJ_per_K2_per_mol_of_atoms": 1.27, "density_g_per_cm3": 3.53, "volume_Å3_per_atom": 59.54, "magnetic_order": "antiferromagnetic", "kind_of_order_is_decided_in_this_method": true, "net_moment_μB_per_formula_unit": 0.0, "dimensions_of_bonding": 3, "is_polar": false, "nearest_neighbours_Å": {"Ba–Ba": 3.97, "Ba–In": 3.97, "Ba–Sr": 4.23}, "neighbours": {"Ba1 and Ba3": "4 Sr at 4.23 Å and 8 Ba at 4.61 to 4.70 Å [cuboctahedron]", "Ba2": "8 Ba at 3.97 Å and 4 In at 4.23 Å [cuboctahedron]", "Ba4": "8 Ba (4 at 4.23, 2 at 4.66 and 2 at 4.70 Å) and 4 Sr (2 at 4.64 and 2 at 4.66 Å) [cuboctahedron]", "Ba5": "8 Ba (2 at 3.97, 4 at 4.23 and 2 at 4.61 Å), 2 In at 3.97 Å and 2 Sr at 4.67 Å", "Sr1 and Sr2": "12 Ba at 4.23 to 4.67 Å [cuboctahedron]", "In": "12 Ba (8 at 3.97 and 4 at 4.23 Å) [cuboctahedron]"}, "lowest_mixture_of_other_formulas": [{"formula": "Ba13Sr2", "space_group": "P-1", "share_of_atoms": 0.675, "formation_energy_eV_per_atom": -0.022, "structure_is_from": "Alexandria"}, {"formula": "Ba28In11", "space_group": "Imm2", "share_of_atoms": 0.222, "formation_energy_eV_per_atom": -0.395, "structure_is_by_analogy": true}, {"formula": "BaSr17", "space_group": "C2/m", "share_of_atoms": 0.103, "formation_energy_eV_per_atom": -0.006, "structure_is_by_analogy": true}], "energy_above_that_mixture_meV_per_atom": 42}, "structure": {"cell": {"a": 5.979, "c": 26.65}, "sites": [["Ba", "1a", 0, 0, 0], ["Ba", "1b", 0, 0, 0.5], ["Ba", "2g", 0, 0, 0.2704], ["Ba", "4i", 0, 0.5, 0.1342], ["Ba", "4i", 0, 0.5, 0.402], ["Sr", "1c", 0.5, 0.5, 0], ["Sr", "2h", 0.5, 0.5, 0.2675], ["In", "1d", 0.5, 0.5, 0.5]], "relaxed_in": "r²SCAN", "before_relaxation": {"source": "a calculated one from the Alexandria database", "space_group": "P4/mmm", "cell": {"a": 6.135, "c": 24.671}, "sites": [["Ba", "1a", 0, 0, 0], ["Ba", "1b", 0, 0, 0.5], ["Ba", "2g", 0, 0, 0.2646], ["Ba", "4i", 0, 0.5, 0.1315], ["Ba", "4i", 0, 0.5, 0.3971], ["Sr", "1c", 0.5, 0.5, 0], ["Sr", "2h", 0.5, 0.5, 0.2627], ["In", "1d", 0.5, 0.5, 0.5]]}}, "notes_on_the_results": {"notes": ["DFT often gives a metal weak moments that the real one lacks, so this one's may not be real."]}, "run_times": {"relaxation_and_ground_state": ["The learned potential PET-MAD, first guess at the structure, which DFT may not use (16 atoms): 28 s on 4 vCPUs (AMD EPYC).", "r²SCAN single point, 5 runs (16 atoms): from 18 s (32 k-points, light settings) to 2.6 min (32 k-points, spin-polarised, light settings) on 4 vCPUs (Intel Xeon), summing to 6.5 min.", "r²SCAN single point, 10 runs (spin-polarised, light settings): from 24 s (16 atoms, 50 k-points) to 73 s (32 atoms, 18 k-points) on 16 vCPUs, summing to 6.8 min.", "r²SCAN relaxation, 4 runs (spin-polarised): from 50 s (32 atoms, 81 k-points, 2 steps) to 1.7 min (16 atoms, 50 k-points, 9 steps) on 16 vCPUs (AMD EPYC), summing to 5.0 min.", "r²SCAN single point with band energies (32 atoms, 81 k-points, bands at 35 k-points, spin-polarised): 2.4 min on 16 vCPUs (AMD EPYC).", "Together these used 4.2 vCPU-hours."]}}